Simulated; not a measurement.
{"formula": "Cs2IF7", "space_group": "C2/c", "property": "Bader charges", "method": {"name": "r²SCAN, with Bader's analysis of the density", "program": "our DFT code", "known_error": "In our tests on over 100 crystals, our DFT code's and VASP's mean charges of an element differed by 0.01 e in the median, and by about 0.3 e at most, in perchlorates, where our DFT code's match a calculation with all the electrons."}, "notes": ["A Bader charge is not an oxidation state: in a salt it's usually smaller, and in an alloy it also counts how the atoms share the space.", "Our own script averages the atoms' charges, and gives any maximum of the density on a bond between two like atoms of a non-metal or metalloid to those atoms.", "The values leave out spin–orbit coupling.", "The remaining notes are on the crystal's structure and ground state.", "The gap of a halide in r²SCAN is typically 25 to 35% too narrow, by our tests.", "With spin–orbit coupling a gap in r²SCAN is usually too narrow, so it needn't be nearer the real one than the gap without."], "caution": "The crystal's structure or ground state is in some doubt; see the notes after the results.", "values": {"mean_charges_e": {"Cs": 0.94, "I": 3.09, "F": -0.71}, "mean_basin_volumes_Å3": {"Cs": 35.7, "I": 11.6, "F": 15.6}}, "structure": {"cell": {"a": 15.366, "b": 6.996, "c": 9.557, "beta": 131.59}, "sites": [["Cs", "8f", 0.1709, 0.0275, 0.2431], ["I", "4e", 0, 0.5428, 0.25], ["F", "4e", 0, 0.8298, 0.25], ["F", "8f", 0.0742, 0.3806, 1.0115], ["F", "8f", 0.1051, 0.2963, 0.4157], ["F", "8f", 0.154, 0.3948, 0.8229]], "relaxed_in": "r²SCAN", "starting_structure": "a calculated one from the Alexandria database"}, "ground_state": {"method": "r²SCAN", "program": "our DFT code", "energy_above_hull_meV_per_atom": 0, "magnetic_order": "none"}, "notes_on_the_results": {"notes": ["The remaining notes are on the crystal's structure and ground state.", "The crystal's relaxation moved far from the starting structure."]}, "run_times": {"this_property": ["Our DFT code, r²SCAN single point with Bader charges (20 atoms, 108 k-points): 19 s on 16 vCPUs (Intel Xeon)."]}}